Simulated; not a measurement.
{"property": "formation energy and charge levels of a defect in a 2D semiconductor or insulator", "host": "monolayer WS₂ (2H)", "formula": "WS2", "defect": "Br on a site of S beside a vacancy on a site of S across the layer", "symbol": "Br_S–v_S(across)", "series": ["Atoms on a site of S, beside a vacancy on a site of S across the layer, in monolayer WS₂, with what is put in changing", "Monolayers with Br on the site of an anion beside a vacancy on the site of an anion across the layer, with the host changing"], "method": "Plane-wave PAW DFT in our DFT code, on a free-standing monolayer that repeats only in its plane, with no symmetry and no vibrations. r²SCAN+rVV10 made 55 rough relaxations in a cell of 48 sites at one k-point, from different sites, remade bonds, random moves and net spins, and from the lowest neutral shapes among 120 relaxations in a learned potential. The search had no starts from the learned potential PET-MAD. In 3,051 other cases its starts gave a neutral form over 0.1 eV (4% of a typical gap) below the other first starts' in 1.0%, and such a form of another defect in 2.4%. That test covered only neutral states. r²SCAN+rVV10 relaxed the lowest few at each charge in the main cell of 108 sites at Γ, and HSE06, which has no dispersion here, relaxed the lowest few of those, and each charge's shape at the next. r²SCAN+rVV10 also tried HSE06's lowest. rev-vdW-DF2 relaxed only r²SCAN+rVV10's lowest, or failing that HSE06's. Each of these three functionals has its own lattice, which is held. Forces were brought under 0.025 eV/Å. The charges from −2 to +2 were tried. The screened hybrid is a single point on HSE06's structure. It is r²SCAN with a share of exact exchange that follows the sheet's calculated screening, from 7% at short range to 100% at long range. Spin–orbit coupling is only in the values that name it, which are single points with any moment along the normal. Each listed charge's lowest state in the main cell was tested by our DFT code's search for lower electronic states. A charged cell is corrected to a lone defect by our own form of the dielectric-slab correction (after Komsa and others, Phys. Rev. X 4, 031044), with r²SCAN+rVV10's static polarisabilities and the far atoms' potentials.", "lab_check_and_known_error": "This kind missed its lab check for levels, sites and ionisation energies, and passed it for the type of doping. The levels were measured by tunnelling in Mo and W dichalcogenides on substrates, while these sheets are free, and are themselves uncertain by 0.1 to 0.35 eV. With spin–orbit shifts added, HSE06's one-electron levels missed 21 measured depths by 0.30 eV on average (14% of the gap, against a mark of 10%), mostly by being shallower, and ordered 87% of clearly different pairs rightly. Its charge transition levels missed 12 by 0.29 eV (15%), the screened hybrid's by 0.27 (14%), and both ordered only 55% rightly. HSE06 had the measured type of doping in 24 of 26 cases, and the site, shape or spin in 10 of 14, some of them measured on thicker crystals, and two hosts' ionisation energies missed by 3% on average. Before doubtful measurements were set aside those were 25 of 29, 10 of 15 and, for three hosts, 6%. No formation energy was checked against a measurement. In r²SCAN+rVV10, and mostly in Mo and W dichalcogenides, a cell about twice as large moved formation energies and levels by 0.02 eV on average (under 1% of the mean energy or gap), though a shallow carrier's can move by 0.2. In that functional VASP repeated 49 formation energies to 0.02 eV on average (0.7% of their mean size), and 99 levels to under 0.01 eV (0.3% of the gap). In 59 cases from across this kind, a search with three times the starts found an HSE06 state that was over 0.1 eV lower (4% of a typical gap) at 10 of 195 charges, by up to 0.85 eV, though at none in a Mo or W dichalcogenide.", "definitions": "A defect counts as named while its guests stay near their sites and no other atom leaves its own by most of a bond. Other defects of the same atoms, such as swaps, weren't searched in full. Charge transition levels are thermodynamic, between the lowest shapes and spins found at each charge, and include the weakly screened energy of charging a sheet in vacuum. Of the band gaps, only the screened hybrid's and G₀W₀'s have that energy too, so a level just beyond another method's edge (a negative depth) can be inside a free sheet's gap. The screened hybrid's depths can be a few tenths of an eV too large, as its gap is mostly wider than G₀W₀'s and lacks spin–orbit coupling. A substrate or a dielectric would narrow the gap, and make donors and acceptors shallower. A carrier spreads over the cell if its mean weight on the outer half of the atoms is over 60% of that on all. A charge that is only such a carrier isn't counted, and a method that doesn't hold a charge has no value for its levels. A defect that is positive at mid-gap acts as a donor, and one that is negative as an acceptor, while a neutral one may still be a deep trap. There two charges are given where a level lies within 0.1 eV, and a neutral defect's spread carrier counts as given up. The screening length is 2π times the in-plane polarisability. One-electron levels are Kohn–Sham eigenvalues above that method's valence band, aligned by the far atoms with no charge correction. They're among the ten bands on either side of the last filled one, less those that spread over the cell. Without spin or spin–orbit coupling each holds two electrons. HSE06's solid reservoirs have r²SCAN+rVV10's cells, which are scaled to its own minimum unless they hold layers, chains or molecules. In a limit that is rich in one of the host's elements, the monolayer sets the other's, and no further compound is considered. A method in which the monolayer is unstable against its elements has no such limits. Heights count from the bent sheet, and nearest atoms are in Å from the defect's middle, with z along the normal. Moments are Hirshfeld's. A small v is a vacancy.", "notes": ["Br_S–v_S(across)(-1) is counted, in r²SCAN+rVV10 and the runs that start from it, with a net spin of 0 μB.", "Br_S–v_S(across)(-1) has another spin within 0.05 eV in HSE06, so its spin is undecided.", "At the charge +2, r²SCAN+rVV10 didn't hold a further hole at the defect.", "In HSE06 the level to the charge -2 lies well inside the conduction band, and isn't listed."], "host_values": {"lattice_constants_Å": {"HSE06": [3.159], "r²SCAN+rVV10": [3.17], "rev-vdW-DF2": [3.173]}, "bonds_in_HSE06_Å": {"W–S": [2.4]}, "band_gap_eV": {"HSE06": 2.36, "screened hybrid": 2.93, "r²SCAN+rVV10": 1.97, "rev-vdW-DF2": 1.86, "r²SCAN+rVV10 with spin–orbit coupling": 1.71, "G₀W₀ from r²SCAN, on HSE06's structure": 2.7}, "valence_band_from_the_vacuum_eV": {"HSE06": -6.11, "screened hybrid": -6.43, "r²SCAN+rVV10": -5.95, "rev-vdW-DF2": -5.93, "r²SCAN+rVV10 with spin–orbit coupling": -5.72}, "static_screening_length_in_r²SCAN+rVV10_Å": 37.7, "formation_energy_eV_per_formula_unit": {"HSE06": -2.74, "r²SCAN+rVV10": -2.55, "rev-vdW-DF2": -2.49}}, "formation_energy_when_neutral_eV": {"from solid Br (Cmce) and α-S": {"HSE06": 4.74, "r²SCAN+rVV10": 4.77, "rev-vdW-DF2": 4.68}, "on the two limits": "They are lower bounds, since a guest's own compounds with the host's elements may form first, which can raise them by several eV.", "W-rich, with Br from solid Br (Cmce)": {"HSE06": 2.0, "r²SCAN+rVV10": 2.22, "rev-vdW-DF2": 2.19}, "S-rich, with Br from solid Br (Cmce)": {"HSE06": 4.74, "r²SCAN+rVV10": 4.77, "rev-vdW-DF2": 4.68}}, "energy_to_part_it_into_its_two_neutral_defects_eV": {"HSE06": 0.59, "r²SCAN+rVV10": 0.56, "rev-vdW-DF2": 0.52}, "charge_with_the_Fermi_level_at_mid_gap": {"HSE06": "0", "screened hybrid": "0", "r²SCAN+rVV10": "0", "rev-vdW-DF2": "0"}, "charges_stable_within_the_gap": {"HSE06": [1, 0, -1], "screened hybrid": [1, 0, -1]}, "charge_transition_levels": [{"transition": "(+1/0)", "from_the_vacuum_eV": {"HSE06": -5.19, "screened hybrid": -5.21, "r²SCAN+rVV10": -5.2, "rev-vdW-DF2": -5.22, "r²SCAN+rVV10 with spin–orbit coupling": -5.2}, "above_the_valence_band_eV": {"HSE06": 0.93, "screened hybrid": 1.22, "r²SCAN+rVV10": 0.76, "rev-vdW-DF2": 0.71, "r²SCAN+rVV10 with spin–orbit coupling": 0.53}, "below_the_conduction_band_eV": {"HSE06": 1.43, "screened hybrid": 1.71, "r²SCAN+rVV10": 1.22, "rev-vdW-DF2": 1.15, "r²SCAN+rVV10 with spin–orbit coupling": 1.18}}, {"transition": "(0/-1)", "caution": "Some of these results are doubtful; see the notes after them.", "from_the_vacuum_eV": {"HSE06": -4.02, "screened hybrid": -4.04, "r²SCAN+rVV10": -4.06, "rev-vdW-DF2": -4.21, "r²SCAN+rVV10 with spin–orbit coupling": -4.07}, "above_the_valence_band_eV": {"HSE06": 2.09, "screened hybrid": 2.4, "r²SCAN+rVV10": 1.89, "rev-vdW-DF2": 1.72, "r²SCAN+rVV10 with spin–orbit coupling": 1.65}, "below_the_conduction_band_eV": {"HSE06": 0.27, "screened hybrid": 0.53, "r²SCAN+rVV10": 0.08, "rev-vdW-DF2": 0.14, "r²SCAN+rVV10 with spin–orbit coupling": 0.06}, "notes_on_the_results": {"caution": ["At the charge -1, r²SCAN+rVV10 has another shape or spin than HSE06, and rev-vdW-DF2 starts from that."]}}], "agreement_of_the_methods": "HSE06, r²SCAN+rVV10 and rev-vdW-DF2 agree on the sign of the formation energy from the elements, and span 0.09 eV, or 2% of the largest. HSE06, screened hybrid, r²SCAN+rVV10 and rev-vdW-DF2 agree on its charge at mid-gap. From the vacuum, the 4 functionals' (+1/0) levels span 0.03 eV, or 1% of HSE06's gap. From the vacuum, the 4 functionals' (0/-1) levels span 0.19 eV, or 8% of HSE06's gap.", "states": [{"charge": 1, "method": "HSE06", "net_spin_μB": 0, "structure": "One Br lies 0.38 Å outwards from a site of S, with 3 W at 2.56 Å. A site of S is empty, and around it W–W is 3.04 Å, against 3.16 Å in the perfect sheet. The two sites are 3.12 Å apart, one above the other.", "Bader_charges_e": ["Br -0.37"], "one_electron_levels_in_the_gap_eV": {"HSE06": ["1.64 (×2): empty, 67% on W, 31% on S"], "r²SCAN+rVV10 with spin–orbit coupling": ["0.90 (×2): empty", "1.12 (×2): empty"]}, "charge_correction_eV": 0.81, "nearest_atoms": ["Br 0.00 0.00 2.04", "W -1.52 0.88 0.17", "W 1.52 0.88 0.17", "W 0.00 -1.76 0.17", "S -1.53 2.63 -1.45", "S 1.51 -2.64 -1.45", "S 3.04 0.01 -1.45", "S 1.53 2.63 -1.45", "S -3.04 0.01 -1.45", "S -1.51 -2.64 -1.45", "S -3.18 0.03 1.65", "S -1.61 2.74 1.65", "S 1.57 -2.77 1.65", "S 3.18 0.03 1.65", "S 1.61 2.74 1.65", "S -1.57 -2.77 1.65"]}, {"charge": 0, "method": "HSE06", "net_spin_μB": 1, "structure": "One Br lies 0.39 Å outwards from a site of S, with 3 W at 2.57 Å. A site of S is empty, and around it W–W is 2.97, 3.04 and 3.16 Å, against 3.16 Å in the perfect sheet. The two sites are 3.12 Å apart, one above the other.", "largest_moments_μB": ["W 0.47", "W 0.36"], "Bader_charges_e": ["Br -0.40"], "one_electron_levels_in_the_gap_eV": {"HSE06": ["0.97: up, filled, 68% on W, 31% on S", "2.04: up, empty, 69% on W, 29% on S", "2.07: down, empty, 65% on W, 33% on S", "2.13: down, empty, 69% on W, 30% on S"], "r²SCAN+rVV10 with spin–orbit coupling": ["0.82: filled", "1.32: empty", "1.42: empty", "1.56: empty"]}, "nearest_atoms": ["Br 0.00 0.01 2.05", "W 0.03 -1.72 0.15", "W 1.58 0.81 0.19", "W -1.58 0.85 0.20", "S -1.51 -2.62 -1.45", "S 1.54 2.59 -1.43", "S 1.53 -2.63 -1.46", "S -1.54 2.60 -1.43", "S 3.07 -0.02 -1.46", "S -3.06 0.00 -1.45", "S -1.56 -2.76 1.64", "S 1.57 -2.77 1.65", "S 1.61 2.73 1.65", "S -1.61 2.76 1.67", "S 3.22 0.00 1.68", "S -3.22 0.00 1.68"]}, {"charge": -1, "method": "HSE06", "net_spin_μB": 2, "structure": "One Br lies 0.38 Å outwards from a site of S, with 3 W at 2.58 Å. A site of S is empty, and around it W–W is 3.10 Å, against 3.16 Å in the perfect sheet. The two sites are 3.12 Å apart, one above the other.", "largest_moments_μB": ["W 0.56", "W 0.56", "W 0.56", "W -0.06", "W -0.06", "W -0.06"], "Bader_charges_e": ["Br -0.44"], "one_electron_levels_in_the_gap_eV": {"HSE06": ["1.36 (×2): up, filled, 70% on W, 29% on S", "0.35: down, filled, 70% on W, 29% on S"], "r²SCAN+rVV10 with spin–orbit coupling": ["1.14 (×2): filled"]}, "charge_correction_eV": 0.76, "nearest_atoms": ["Br 0.00 0.00 2.05", "W 1.55 0.89 0.19", "W 0.00 -1.79 0.19", "W -1.55 0.89 0.19", "S 1.53 2.63 -1.45", "S -1.51 -2.64 -1.45", "S -1.53 2.63 -1.45", "S 1.51 -2.64 -1.45", "S 3.05 0.01 -1.45", "S -3.05 0.01 -1.45", "S -1.61 2.77 1.67", "S 1.60 -2.78 1.67", "S 3.21 0.00 1.67", "S 1.61 2.77 1.67", "S -3.20 0.00 1.67", "S -1.60 -2.78 1.67"], "next_states_found": [{"higher_by_eV": {"HSE06": 0.02}, "net_spin_μB": 0, "structure": "One Br lies 0.42 Å outwards from a site of S, with 3 W at 2.59 Å. A site of S is empty, and around it W–W is 2.80 and 3.15 (×2) Å, against 3.16 Å in the perfect sheet. The two sites are 3.12 Å apart, one above the other. Of the host's atoms, these have drawn together: W–W from 3.16 to 2.80 Å."}]}], "run_times": ["r²SCAN+rVV10 single point in our DFT code (48 atoms): 13 s on 4 vCPUs (AMD EPYC).", "r²SCAN+rVV10 rough relaxations of the search, up to eight in turn, in our DFT code, 16 runs (47 atoms): 27 to 4,215 s each on 4 vCPUs (AMD EPYC 9755).", "relaxations with a learned potential, and not DFT (47 atoms): 2 s on one shared H100.", "r²SCAN+rVV10 single point in our DFT code, 6 runs (107 to 108 atoms): 21 to 115 s each on 16 vCPUs (AMD EPYC, AMD EPYC 9755).", "r²SCAN+rVV10 relaxation in our DFT code, 8 runs (107 atoms): 62 to 293 s each on 16 vCPUs (AMD EPYC 9755, Intel Xeon 6975P-C, Intel Xeon Platinum 8488C).", "HSE06 single point in our DFT code (108 atoms): 15 s on one H200.", "HSE06 relaxation in our DFT code, 8 runs (107 atoms): 12 to 39 s each on one H100.", "HSE06 search for a lower electronic state in our DFT code, 5 runs (107 atoms): 30 to 59 s each on one H100.", "r²SCAN+rVV10 search for a lower electronic state in our DFT code, 5 runs (107 atoms): 289 to 496 s each on 16 vCPUs (AMD EPYC 9755, Intel Xeon 6975P-C).", "screened hybrid single point in our DFT code (108 atoms): 20 s on one H200.", "screened hybrid single point with a search for a lower electronic state in our DFT code, 4 runs (107 atoms): 30 to 99 s each on one H100.", "rev-vdW-DF2 single point in our DFT code (108 atoms): 19 s on 16 vCPUs (AMD EPYC).", "rev-vdW-DF2 relaxation with a search for a lower electronic state in our DFT code, 4 runs (107 atoms): 83 to 433 s each on 16 vCPUs (AMD EPYC 9755).", "r²SCAN+rVV10 spin–orbit single point in our DFT code (108 atoms): 9 s on one H200.", "r²SCAN+rVV10 spin–orbit single point with a search for a lower electronic state in our DFT code, 4 runs (107 atoms): 16 to 33 s each on one H100."]}